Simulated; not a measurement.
{"formula": "Sc3Cu2Ge4", "space_group": "C2/m", "property": "orbital make-up of the electronic states", "method": {"name": "r²SCAN, with Löwdin's projections of the states", "program": "our DFT code", "known_error": "In our tests on 61 crystals, our DFT code and VASP agreed within 0.05 eV on a centre and 1 point on a share nine times in ten, but another choice of orbitals often changes a share by 10 to 60% of itself, and typically moves a centre by 0.1 eV, or by 0.3 for an early metal's d and 0.7 for a metal's p."}, "notes": ["Our DFT code projects the states on free atoms' orbitals, made orthogonal by Löwdin's method, and our own script averages over energy, so counts and shares are approximate.", "A shell's centre is the mean energy of the middle 80% of its filled states, over all its element's atoms, and its marks are the means around their 10% and 90% points. Its count includes its share of the bonds, so a formally empty shell has one too.", "Energies are from the Fermi level, and states are counted down to −12 eV, or −17 for Sc 3d, Ge 4s and Ge 4p. A shell may have gaps between its marks, so its centre is a mean and needn't be a level. Weight in a distant band can pull a mark far out, and the centre too.", "Densities of states are of both spins, and are converged to about 5%, except beside narrow peaks and in dips. Those at the Fermi level are averaged over about 0.1 eV, so beside a steep edge they take in its tail.", "The rest of the states lies in shells that aren't named, such as most elements' outer s, or in no orbital, as between the atoms. Most metals' empty p shells aren't projected on, so their neighbours' counts and shares take in part of that weight.", "The d shell of Sc is wide enough to take in part of the neighbours' states, so its weight in the filled states and at the Fermi level can be too high."], "values": {"filled_shells": {"Sc 3d": {"electrons_per_atom": 1.9, "centre_eV": -2.26, "lower_mark_eV": -6.9, "upper_mark_eV": -0.3}, "Cu 3d": {"electrons_per_atom": 9.7, "centre_eV": -3.92, "lower_mark_eV": -4.9, "upper_mark_eV": -2.6}, "Ge 4s": {"electrons_per_atom": 1.4, "centre_eV": -9.28, "lower_mark_eV": -11.4, "upper_mark_eV": -4.3}, "Ge 4p": {"electrons_per_atom": 3.2, "centre_eV": -3.49, "lower_mark_eV": -6.9, "upper_mark_eV": -1.2}}, "states_at_the_fermi_level_per_eV_per_atom": 0.28, "mean_states_per_eV_per_atom_in_ranges_from_the_fermi_level": {"−1.5 to 0 eV": 0.36, "−0.3 to 0 eV": 0.33, "0 to 0.3 eV": 0.29, "0 to 1.5 eV": 0.47}, "shares_at_the_fermi_level_percent": {"Sc 3d": 59, "Ge 4p": 27, "Cu 3d": 6, "Ge 4s": 2, "the rest": 6}, "states_at_the_fermi_level_per_eV_per_atom_of_its_element": {"Sc 3d": 0.49, "Cu 3d": 0.074, "Ge 4s": 0.013, "Ge 4p": 0.17}}, "structure": {"cell": {"a": 10.361, "b": 4, "c": 7.767, "beta": 107.92}, "sites": [["Sc", "2a", 0, 0, 0], ["Sc", "4i", 0.3738, 0, 0.306], ["Cu", "4i", 0.305, 0, 0.6242], ["Ge", "4i", 0.0726, 0, 0.3906], ["Ge", "4i", 0.2959, 0, 0.9296]], "relaxed_in": "r²SCAN", "starting_structure": "a calculated one from the Alexandria database"}, "ground_state": {"method": "r²SCAN", "program": "our DFT code", "energy_above_hull_meV_per_atom": 39, "magnetic_order": "none"}, "notes_on_the_results": {"notes": ["Within 1.5 eV of the Fermi level the density of states, per eV and atom and averaged over about 0.1 eV, is highest (0.91) at the upper end of that range. Within 1.5 eV of the Fermi level it is lowest (0.27) at +0.05 eV."]}, "run_times": {"this_property": ["Our DFT code, r²SCAN single point with density of states (9 atoms, 500 k-points, 2,916-point k-mesh for the density of states): 50 s on 16 vCPUs (AMD EPYC)."]}}